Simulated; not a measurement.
{"formula": "NiZr3S6", "space_group": "R-3", "property": "plasma frequency and Fermi velocity", "method": {"name": "r²SCAN", "program": "The DFT code and BoltzTraP2 26.3.1", "known_error": "In our tests on 28 metals, its plasma frequencies missed the measured ones by 13% in the median and were mostly too high, most of all in the magnets Fe and FeSn, at 1.7 and 2.6 times the measured."}, "notes": ["BoltzTraP2 interpolated the bands from 2080 irreducible k-points. The sums over the Fermi surface are at 300 K, without spin–orbit coupling, averaged over magnetic domains. The plasma frequency is Drude's, unscreened. All electrons are taken to have one mean free path λ, which isn't calculated. Correlations that make electrons heavier are left out.", "These are the figures of the magnetic order that is given, and can change much with that order.", "The remaining notes are on the crystal's structure and ground state.", "Without a U, r²SCAN can turn an insulating sulfide or selenide with moments into a metal, as r²SCAN did GaV₄S₈ in our tests, though most such metals had no gap in HSE06 either.", "r²SCAN can give a metal moments that are too large, or that the real one lacks, and can choose the wrong order."], "structure": {"cell": {"a": 6.254, "c": 17.455}, "sites": [["Ni", "3a", 0, 0, 0], ["Zr", "3b", 0, 0, 0.5], ["Zr", "6c", 0, 0, 0.1742], ["S", "18f", 0.0057, 0.3244, 0.0801]], "relaxed_in": "r²SCAN", "starting_structure": "a calculated one from the Alexandria database"}, "values": {"plasma_frequency_eV": 1.53, "rms_fermi_velocity_1e5_m_per_s": 2.29, "resistivity_times_mean_free_path_1e-16_ohm_m2": 51.8, "lowest_plasma_frequency_eV": 1.35, "highest_plasma_frequency_eV": 1.61, "resistivity_times_mean_free_path_along_best_axis_1e-16_ohm_m2": 47.6, "resistivity_times_mean_free_path_along_worst_axis_1e-16_ohm_m2": 62.7}, "ground_state": {"method": "r²SCAN", "program": "dft", "energy_above_hull_meV_per_atom": 61, "magnetic_order": "antiferromagnetic"}, "notes_on_the_results": {"notes": ["The plasma frequency is 1.61 eV in the ab plane and 1.35 along c, with a root mean square of 1.53. On their own k-mesh, these sums have 0.33 states per eV and atom at the Fermi level.", "The resistivity times λ is 47.6 × 10⁻¹⁶ Ω m² in the ab plane and 62.7 along c, with a harmonic mean of 51.8."]}, "run_times": {"this_property": ["r²SCAN single point with band energies, 11 runs (20 atoms, 224 k-points, spin-polarised): from 64 s (bands at 100 k-points) to 3.4 min (bands at 520 k-points) on 16 vCPUs (AMD EPYC), summing to 23 min.", "BoltzTraP2, band interpolation and Boltzmann transport, 4 runs (20 atoms, 14 bands): from 2 s (100 irreducible k-points) to 13 s (2,080 irreducible k-points) on 4 vCPUs (AMD EPYC), summing to 21 s.", "Together these used 6.3 vCPU-hours."]}}